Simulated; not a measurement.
{"formula": "HfZrO4", "space_group": "Cmmm", "property": "point defect", "of": {"defect": "W on Zr's site"}, "method": {"name": "DD-RSH-CAM supercell at one k-point, with the atoms relaxed from where r²SCAN left them after a search in PBEsol, and corrected for its size, with r²SCAN's changes of energy in a larger supercell of 144 atoms", "program": "VASP 6.6.1, with our DFT code for the band gap and the permittivities, and pydefect 0.10.1 for the correction", "known_error": "Only four levels of V to Ni in semiconductors were checked, which were 0.5 eV from measured ones on average and up to 1.2; those tests had no larger supercell, no relaxation in the hybrid and no 4d or 5d guest. This method failed a later check on impurities of many sorts, though it would have passed without the cases in Ge. It missed 6 of 24 measured levels, and we allowed at most a fifth. With each missed one put at a band edge, it was off by 19% of the gap on average, and a guess of mid-gap by 28%. That leaves out 82 more, which it hadn't settled or hadn't been run for. Of the 17 in hosts other than Ge it missed 3, and was off by 14%, against that guess's 25%."}, "notes": ["Charges from +2 to −2 were calculated, in a supercell of 72 atoms whose images lie 9.7 Å apart. There, at one mean-value k-point, away from Γ, VASP relaxed 24 defect structures with PBEsol, and then, with r²SCAN, the best at each charge that the defect held. A relaxation stops, often at its first step in the second functional, once it is predicted to gain under 4 meV more in the first or 8 meV in the second, and that gain is counted. One that runs out of steps may have up to 50 meV left. The size correction (after Kumagai and Oba) uses a static permittivity of 27 to 32 by axis.", "Where W has a partly filled d or f shell, its levels are less sure, since its starting structures and spins come from semilocal functionals, and a hybrid too can misplace such a shell.", "Each charge's spin was chosen at a k-point that splits degenerate levels, and in PBEsol unless another came close there, so a higher one may be the true one. Only the nearest neighbours are listed, so longer bonds may be left out.", "Spin–orbit coupling is left out, though it is strong in the 5d shell of W, so any level or spin that involves that shell is less sure.", "The remaining notes are on the crystal's structure and ground state.", "The gap in r²SCAN is typically 20 to 30% too narrow, by our tests."], "caution": "Some of these results are doubtful; see the notes after them.", "values": {"host_band_gap_eV": 6.45, "stable_charges": null, "transition_levels": [{"charges": "+2/+1", "above_valence_band_eV": 3.35, "below_conduction_band_eV": 3.09}, {"charges": "+1/0", "above_valence_band_eV": 3.89, "below_conduction_band_eV": 2.56}, {"charges": "0/-1", "above_valence_band_eV": 4.44, "below_conduction_band_eV": 2.0}, {"charges": "-1/-2", "above_valence_band_eV": null, "below_conduction_band_eV": null}], "capture_of_a_carrier": {"charge_before": 1, "captures": "hole", "zero_phonon_line_eV": 3.35, "relaxation_energy_eV": 1.32, "mean_phonon_energy_meV": 80, "huang_rhys_factor": 16.4, "classical_barrier_to_nonradiative_capture_eV": 0.78, "emission_peak_if_radiative_eV": 2.03, "emission_width_at_300_K_eV": 0.8}}, "structure": {"cell": {"a": 6.856, "b": 6.871, "c": 3.238}, "sites": [["Hf", "2a", 0, 0, 0], ["Zr", "2c", 0.5, 0, 0.5], ["O", "4g", 0.3043, 0, 0], ["O", "4j", 0, 0.1935, 0.5]], "relaxed_in": "r²SCAN", "starting_structure": "a calculated one from the Materials Project"}, "ground_state": {"method": "r²SCAN", "program": "our DFT code", "energy_above_hull_meV_per_atom": 52, "magnetic_order": "none"}, "notes_on_the_results": {"notes": ["VASP then relaxed the perfect cell and five of the defect's structures in DD-RSH-CAM, on the same lattice. The perfect cell's atoms moved by up to 0.01 Å, which gained 0.03 eV, and the defect's structures were given the same moves beforehand. The valence-band top is the perfect cell's highest level, moved by r²SCAN's step from its k-point to the true top, and the gap of 6.4 eV is DD-RSH-CAM's by our DFT code. These values leave out spin–orbit coupling, which hardly changes the ground state's gap. DD-RSH-CAM's share of exact exchange falls from 100% at short range to 22% at long range, which is the inverse of the crystal's electronic permittivity, and is half way between at 0.3 Å. Where a band edge is made of d levels whose shell isn't full, DD-RSH-CAM's gap can be far too wide: by 1 to 3 eV in the monoxides from MnO to NiO (Liu et al., 2020, J. Phys.: Condens. Matter 32, 015502). In our tests it is 0.7 eV too wide in TiO₂, whose shell is empty, and in LiCoO₂, whose cobalt has no moment, it is 6.5 eV where HSE06 gives 4.2.", "The study in r²SCAN has these doubts. At a charge of −2, but for the move of the conduction-band bottom to HSE06's, electrons are bound hardly more deeply than in the perfect crystal, if at all, and may lie on the host. So that charge isn't counted. Whether a charge more negative than −1 is stable isn't known, since that turns on an energy that this method can't give. The hybrid started only from its structures, so a level beside a charge of −2 isn't settled here either.", "With r²SCAN, VASP also relaxed the states that are stable or nearly so in a larger supercell, of 144 atoms whose images lie 13.7 Å apart, and corrected them likewise. That changed their energies by +0.06 eV at +2, 0.00 eV at +1, −0.02 eV at 0, −0.02 eV at −1 and −0.20 eV at −2. DD-RSH-CAM wasn't run in that cell, and its energies at those charges are given the same changes. A still larger cell might move a level by up to as much again, either way.", "As the Fermi level rises through the gap, the defect's charge seems to go from +2 to +1, then 0, then −1, then −2. (+2/+1) lies 3.35 eV above the valence-band top and 3.09 eV below the conduction-band bottom. (+1/0) lies 3.89 eV above the valence-band top and 2.56 eV below the conduction-band bottom. (0/−1) lies 4.44 eV above the valence-band top and 2.00 eV below the conduction-band bottom. (−1/−2) isn't settled, and came out 6.12 eV above the valence-band top and 0.33 eV below the conduction-band bottom.", "Counting from the valence-band top, the study from r²SCAN's energies, in HSE06's gap of 5.3 eV, has (+2/+1) at 3.04 eV; (+1/0) at 3.54 eV; (0/−1) at 3.99 eV; (−1/−2) at 5.09 eV. That puts (+2/+1) 2.26 eV, (+1/0) 1.76 eV, (0/−1) 1.31 eV and (−1/−2) 0.21 eV below HSE06's conduction-band bottom. Not all of that study's levels are settled.", "At a charge of +2, it has 6 O at 1.91 to 1.96 Å, where Zr had 6 O at 2.10 Å. At a charge of +1, with one unpaired electron and 84% of the atoms' spin on one W, it has 6 O at 1.94 to 2.02 Å, where Zr had 6 O at 2.10 Å. At a charge of 0, with two unpaired electrons and 93% of the atoms' spin on one W, it has 6 O at 2.03 to 2.12 Å, where Zr had 6 O at 2.10 Å. At a charge of −1, with three unpaired electrons and 93% of the atoms' spin on one W, it has 6 O at 2.14 Å, where Zr had 6 O at 2.10 Å. At a charge of −2, with two unpaired electrons and 79% of the atoms' spin on one W, it has 6 O at 2.10 to 2.22 Å, where Zr had 6 O at 2.10 Å.", "The defect's own relaxation in DD-RSH-CAM gained 0.02 eV at +2, 0.02 eV at +1, 0.01 eV at 0, 0.03 eV at −1 and 0.13 eV at −2.", "At a charge of +1 the defect can capture a hole from the valence-band top, which frees 3.35 eV. The atoms then move, by 1.8 amu^½ Å in mass-weighted distance, and give 1.32 eV to phonons, so the emission peaks at 2.03 eV. Of that relaxation, 0.50 eV is the correction for the cell's size, mostly for the ions' polarisation beyond it. The motion and its forces are only those within the cell. By the forces that set off that motion, the phonons' mean energy is 80 meV, and so the Huang–Rhys factor is 16. That makes the band 0.77 eV wide at half its height in the cold, and 0.80 eV at 300 K. The two states' parabolas cross 0.78 eV up, which is the classical barrier to capture without light. Any error in DD-RSH-CAM's gap passes into these energies. Stiff modes rule the phonons' mean energy, so the Huang–Rhys factor is a lower bound. This isn't the light of a transition within W's own d or f shells, which wasn't calculated. This hybrid's light wasn't checked against measurement.", "This defect has no settled list of stable charges in HSE06 or DD-RSH-CAM, so the functionals aren't compared on those, or on whether it has donor or acceptor levels. Of the levels that can be compared, (+1/0) differs most: r²SCAN, HSE06 and DD-RSH-CAM put it 67%, 65% and 60% of the way up their gaps, and differ by 7% of the gap. Levels that aren't settled in HSE06 or DD-RSH-CAM are left out of this comparison, and the functionals may differ more on those. These results aren't independent: each hybrid starts from r²SCAN's structures and spins and tries no other charge, and r²SCAN takes HSE06's band edges.", "Across a series of dopants on Zr's site in this crystal, r²SCAN, HSE06 and DD-RSH-CAM agree on the trend of the levels that all three give as values. Among 10 dopants, 11 pairs of those levels have the same charges and lie at least 5% of the gap apart in some functional, and all three put 11 of these pairs in the same order. That leaves out any level that one of them doesn't settle, on which they may agree less. On whether a dopant can turn positive, negative, both or neither anywhere in the gap, they agree for 6 of the 8 whose stable charges all three give.", "The remaining notes are on the crystal's structure and ground state.", "Another structure of this formula, one from the Materials Project in space group I4_1md, lies 15 meV per atom below the crystal."]}, "run_times": {"this_property": ["Our DFT code, r²SCAN DFPT permittivity and Born charges with their ground state (6 atoms, 128 k-points, further k-points of its own for the field's response): 17 s on 4 vCPUs (AMD EPYC).", "Our DFT code, RPA@r²SCAN dielectric matrix at one q-point with its ground state (6 atoms, 8 k-points, 685 empty bands, 150 eV screening cutoff): 9 s on 4 vCPUs (AMD EPYC).", "Our DFT code, DD-RSH-CAM single point (6 atoms, 64 k-points): 13 s on 16 vCPUs (AMD EPYC).", "Our DFT code, r²SCAN single point (6 atoms, 128 k-points): 6 s on 4 vCPUs (AMD EPYC).", "Our DFT code, HSE06 single point (6 atoms, 64 k-points): 6 s on 16 vCPUs (AMD EPYC).", "Our DFT code, r²SCAN single point with band energies (6 atoms, 216 k-points, bands at 4 k-points): 4 s on 4 vCPUs (AMD EPYC).", "Our DFT code, r²SCAN DFPT Γ-point phonons, permittivity and Born charges with their ground state (6 atoms, 128 k-points, further k-points of its own for the field's response): 28 s on 4 vCPUs (AMD EPYC).", "pydefect, finite-size charge corrections, 31 runs: 2 to 4 s each on 4 vCPUs, summing to 85 s.", "Its runs, timed or not, include those on the perfect crystal, and the semilocal search for the defect's structures."]}}